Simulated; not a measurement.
{"formula": "Mn(H2PO4)2·4H2O", "space_group": "P-1", "property": "orbital make-up of the electronic states", "method": {"name": "r²SCAN+U+rVV10 (U = 1.7 eV on Mn), with Löwdin's projections of the states", "program": "our DFT code", "known_error": "In our tests on eleven compounds of Cr to Ni, VASP's U, which acts on other orbitals than our DFT code's, gave the d states 1 to 9 points more of the valence edge, in one made the lowest empty state another band's, and moved the d states' centre up by up to 0.4 eV and the anion's p down by up to 0.6 in the five where those were compared, while another choice of orbitals often changes a share by 10 to 60% of itself."}, "notes": ["Our DFT code projects the states on free atoms' orbitals, made orthogonal by Löwdin's method, and our own script averages over energy, so counts and shares are approximate.", "A shell's centre is the mean energy of the middle 80% of its filled states, over all its element's atoms, and its marks are the means around their 10% and 90% points. Its count includes its share of the bonds, so a formally empty shell has one too.", "Energies are from the valence-band top, and states are counted down to −12 eV. A shell may have gaps between its marks, so its centre is a mean and needn't be a level. Weight in a distant band can pull a mark far out, and the centre too.", "The U lowers the filled states of the shell that it acts on and raises the empty ones, so these figures depend on its size.", "The shares of the highest filled and the lowest empty state are means over any states that are degenerate with them. Those within 0.3 eV can differ, since a flatter band nearby can outweigh that state.", "The remaining notes are on the crystal's structure and ground state.", "In our tests on oxides of divalent Mn or Ni, the gap in r²SCAN with a U was mostly too narrow, by up to 1.8 eV.", "r²SCAN+U+rVV10 can choose the wrong magnetic order, or give one to a crystal that really has none."], "caution": "Some of these results are doubtful; see the notes after them.", "structure": {"cell": {"a": 7.584, "b": 7.771, "c": 9.146, "alpha": 67.3, "beta": 85.52, "gamma": 73.4}, "sites": [["Mn", "2i", 0.1455, 0.2277, 0.2985], ["H", "2i", 0.0088, 0.3235, 0.8046], ["H", "2i", 0.1711, 0.6272, 0.5056], ["H", "2i", 0.1806, 0.7327, 0.8765], ["H", "2i", 0.2121, 0.8716, 0.0944], ["H", "2i", 0.3042, 0.0385, 0.0689], ["H", "2i", 0.3252, 0.994, 0.8557], ["H", "2i", 0.3289, 0.4432, 0.388], ["H", "2i", 0.3553, 0.5001, 0.6027], ["H", "2i", 0.3434, 0.8153, 0.4405], ["H", "2i", 0.413, 0.426, 0.2317], ["H", "2i", 0.4846, 0.7398, 0.134], ["H", "2i", 0.4793, 0.945, 0.3805], ["P", "2i", 0.091, 0.1009, 0.6959], ["P", "2i", 0.2454, 0.4313, 0.9161], ["O", "2i", 0.0242, 0.7945, 0.1946], ["O", "2i", 0.0441, 0.9099, 0.747], ["O", "2i", 0.0548, 0.2319, 0.5242], ["O", "2i", 0.0718, 0.4939, 0.8149], ["O", "2i", 0.263, 0.6077, 0.9521], ["O", "2i", 0.2656, 0.2567, 0.0694], ["O", "2i", 0.3007, 0.0618, 0.7385], ["O", "2i", 0.3048, 0.5822, 0.4954], ["O", "2i", 0.3215, 0.9159, 0.0516], ["O", "2i", 0.3462, 0.365, 0.3219], ["O", "2i", 0.3514, 0.9492, 0.4042], ["O", "2i", 0.4146, 0.3842, 0.8112]], "relaxed_in": "r²SCAN+U+rVV10 (U = 1.7 eV on Mn)", "starting_structure": "a calculated one from the Materials Cloud three-dimensional crystals database, as copied in the data set Massive Atomic Diversity"}, "values": {"filled_shells": {"Mn 3d": {"electrons_per_atom": 5.2, "centre_eV": -1.66, "lower_mark_eV": -4.7, "upper_mark_eV": -0.1}, "H 1s": {"electrons_per_atom": 0.4, "centre_eV": -8.27, "lower_mark_eV": -10.0, "upper_mark_eV": -5.5}, "P 3p": {"electrons_per_atom": 1.1, "centre_eV": -6.81, "lower_mark_eV": -9.4, "upper_mark_eV": -3.8}, "O 2p": {"electrons_per_atom": 5.0, "centre_eV": -4.68, "lower_mark_eV": -8.8, "upper_mark_eV": -2.3}}, "shares_within_0.3_eV_of_the_valence_band_top_percent": {"Mn 3d": 65, "O 2p": 28, "P 3p": 1, "the rest": 5}, "shares_within_0.3_eV_of_the_conduction_band_bottom_percent": {"H 1s": 41, "O 2p": 3, "the rest": 56}, "shares_of_the_highest_filled_state_percent": {"Mn 3d": 64, "O 2p": 29, "P 3p": 1, "the rest": 5}, "shares_of_the_lowest_empty_state_percent": {"H 1s": 41, "O 2p": 1, "the rest": 58}}, "ground_state": {"method": "r²SCAN+U+rVV10", "program": "our DFT code", "energy_above_hull_meV_per_atom": 0, "magnetic_order": "antiferromagnetic"}, "notes_on_the_results": {"notes": ["What a shell has below the lowest energy that is counted, as in the 2s bands of N, O and F, is left out, so its count can be short. That limit may run through a band here, so the marks and centres of H 1s may depend on it.", "The rest of the states lies in shells that aren't named, such as most elements' outer s, or in no orbital, as between the atoms. At the conduction-band bottom it is so large that the named shells are a poor description. Most metals' empty p shells aren't projected on, so their neighbours' counts and shares take in part of that weight."]}, "run_times": {"this_property": ["Our DFT code, r²SCAN+U+rVV10 single point with density of states (54 atoms, 48 k-points, 448-point k-mesh for the density of states, spin-polarised): 10 min on 16 vCPUs (AMD EPYC)."]}}